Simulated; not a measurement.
{"formula": "C9H8OS", "space_group": "P2_12_12_1", "property": "effective masses", "method": {"name": "r²SCAN+rVV10 without spin–orbit coupling or phonons, as the bare bands' conductivity masses, averaged over each edge's carriers at 300 K", "program": "The DFT code and BoltzTraP2 26.3.1"}, "notes": ["A carrier's mass is the harmonic mean over directions.", "The distance to the next band is the least at one k-point, among the states within 0.1 eV of the edge.", "Coordinates of k are in the reciprocal axes of the conventional cell.", "The remaining notes are on the crystal's structure and ground state.", "In a crystal of molecules, the gap in r²SCAN+rVV10 was typically 35 to 45% narrower than by G₀W₀ in our tests."], "values": {"electron_mass_mₑ": 4.5, "electron_masses_by_direction_mₑ": {"along a": 2.7, "along c": 5.7, "along b": 7.9}, "electron_density_of_states_mass_mₑ": 5.3, "effective_density_of_conduction_states_at_300_K_per_cm3": 3e+20, "conduction_bottom_at": "near k = (0.39, 0, 0)", "distance_to_the_next_conduction_band_eV": 0.0, "hole_mass_mₑ": 6.2, "hole_masses_by_direction_mₑ": {"along b": 2.7, "along c": 12, "along a": 27}, "hole_density_of_states_mass_mₑ": 9.7, "effective_density_of_valence_states_at_300_K_per_cm3": 7.6e+20, "valence_top_at": "near k = (0.39, 0, 0)", "distance_to_the_next_valence_band_eV": 0.0}, "structure": {"cell": {"a": 5.624, "b": 10.84, "c": 13.028}, "sites": [["C", "4a", 0.0468, 0.2466, 0.0955], ["C", "4a", 0.0658, 0.1214, 0.0769], ["C", "4a", 0.1127, 0.5426, 0.3887], ["C", "4a", 0.1496, 0.793, 0.3502], ["C", "4a", 0.1737, 0.2881, 0.8151], ["C", "4a", 0.1679, 0.9218, 0.3326], ["C", "4a", 0.1717, 0.376, 0.5393], ["C", "4a", 0.1928, 0.4137, 0.8342], ["C", "4a", 0.1792, 0.0322, 0.3209], ["H", "4a", 0.0239, 0.2515, 0.7724], ["H", "4a", 0.0604, 0.4782, 0.806], ["H", "4a", 0.0652, 0.4405, 0.5841], ["H", "4a", 0.1843, 0.3092, 0.0693], ["H", "4a", 0.1408, 0.5983, 0.0411], ["H", "4a", 0.2195, 0.0849, 0.0368], ["H", "4a", 0.1431, 0.2824, 0.5674], ["H", "4a", 0.1908, 0.1307, 0.3129], ["O", "4a", 0.2358, 0.6844, 0.8472], ["S", "4a", 0.0747, 0.3804, 0.4077]], "relaxed_in": "r²SCAN+rVV10", "starting_structure": "a measured one from the Crystallography Open Database"}, "ground_state": {"method": "r²SCAN+rVV10", "program": "dft", "energy_above_hull_meV_per_atom": 310, "magnetic_order": "none"}, "notes_on_the_results": {"notes": ["The remaining notes are on the crystal's structure and ground state.", "Its volume ends 8% smaller than in the measured structure from which it began. The calculation leaves out thermal and zero-point expansion."], "on_the_method": {"known_error": "We have no test on crystals of molecules or on bands as narrow as its electrons' and holes', whose masses depend strongly on the functional, and whose real carriers often hop as small polarons."}}, "run_times": {"this_property": ["r²SCAN+rVV10 single point with band energies, 7 runs (76 atoms, 16 k-points): from 20 s (bands at 2 k-points) to 7.2 min (bands at 320 k-points) on 16 vCPUs (Intel Xeon), summing to 19 min.", "BoltzTraP2, band interpolation and Boltzmann transport (76 atoms, 10 bands, 357 irreducible k-points): 10 s on 4 vCPUs (AMD EPYC).", "Together these used 5.0 vCPU-hours."]}}